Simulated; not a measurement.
{"formula": "MgTa4Ir5", "space_group": "P4/mmm", "property": "Bader charges", "method": {"name": "r²SCAN, with Bader's analysis of the density", "program": "our DFT code", "known_error": "In our tests on over 100 crystals, our DFT code's and VASP's mean charges of an element differed by 0.01 e in the median, and by about 0.3 e at most, in perchlorates, where our DFT code's match a calculation with all the electrons."}, "notes": ["Sites are numbered by element in the order of the structure's list, and are given only where an element's atoms differ by 0.05 e or more.", "A Bader charge is not an oxidation state: in a salt it's usually smaller, and in an alloy it also counts how the atoms share the space.", "Our own script averages the atoms' charges, and gives any maximum of the density on a bond between two like atoms of a non-metal or metalloid to those atoms.", "Electrons between the atoms, as in an electride, count as an atom's unless the density has a maximum there.", "The values leave out spin–orbit coupling."], "structure": {"cell": {"a": 2.914, "c": 18.505}, "sites": [["Mg", "1a", 0, 0, 0], ["Ta", "2g", 0, 0, 0.1919], ["Ta", "2g", 0, 0, 0.3977], ["Ir", "1d", 0.5, 0.5, 0.5], ["Ir", "2h", 0.5, 0.5, 0.098], ["Ir", "2h", 0.5, 0.5, 0.2951]], "relaxed_in": "r²SCAN", "starting_structure": "a calculated one from the Alexandria database"}, "values": {"mean_charges_e": {"Mg": 1.6, "Ta": 1.39, "Ir": -1.43}, "charges_of_unlike_sites_e": {"Ta1": 1.45, "Ta2": 1.34, "Ir1": -1.34, "Ir2": -1.58, "Ir3": -1.33}, "mean_basin_volumes_Å3": {"Mg": 5.0, "Ta": 12.6, "Ir": 20.4}}, "ground_state": {"method": "r²SCAN", "program": "our DFT code", "energy_above_hull_meV_per_atom": 45, "magnetic_order": "none"}, "run_times": {"this_property": ["Our DFT code, r²SCAN single point with Bader charges (10 atoms, 576 k-points): 34 s on 4 vCPUs (AMD EPYC)."]}}